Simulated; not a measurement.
{"property": "capture of carriers at a defect's level", "host": "orthorhombic Si₂N₂O", "formula": "Si2N2O", "space_group": "Cmc2_1", "defect": "a vacancy of Si", "symbol": "v_Si", "level": "(-2/-3)", "method": "Every value is calculated by DFT, and not measured, in our plane-wave PAW DFT code. Each is under its method's name: the screened hybrid HSE06; DD-r²SCAN, which is r²SCAN with a share of 1/ε∞ = 0.311 of unscreened exact exchange; the middle-range hybrid HISS; or plain r²SCAN, whose gap is too narrow. The cell has 160 sites, on r²SCAN's lattice, with one mean-value k-point and smooth cutoffs centred on 510 eV (HSE06 and HISS) and 540 eV (DD-r²SCAN and r²SCAN). Each charge's start came from a search of many sites, shapes and spins in r²SCAN and HSE06, on an earlier build. HSE06 relaxed those starts. To find two states that a downhill path joins, one charge's structure is then given the other charge and relaxed. Each method relaxed both states at those spins, and followed each along the line through the minima, with closed shells kept unpolarised. Lower electronic states were searched for at both minima's structures, and not at the other points. The points take a looser SCF tolerance than the default, which moved a test's energy by under 0.2 meV. Where the carrier leaves its orbital on the defect, the difference of the two curves is extended as a straight line. Levels have Kumagai and Oba's correction (Phys. Rev. B 89, 195205), and count from that method's own band edges. The ions beyond the cell are added, as a second vibration that a point charge displaces, to the relaxation energies, Huang–Rhys factors, light, barriers and cross-sections. Cross-sections follow Alkauskas, Yan and Van de Walle (Phys. Rev. B 90, 075202), on each method's anharmonic curves. All take HSE06's electron–phonon coupling with the bands within 26 meV of the edge, uncorrected for the cell's charge, and a point charge's Sommerfeld factor at HSE06's harmonic mean mass. That analysis is by our own code. There is no spin–orbit coupling, dispersion term, vibrational entropy or narrowing of the gap by vibrations.", "lab_check": {"result": "This kind missed most of the marks that were set before it was compared with measurements. Only its levels passed. The figures are HSE06's, mostly for Si, Ge and GaN, and no gate oxide or silicon nitride was checked.", "levels": "Passed in HSE06 and DD-r²SCAN, and missed in the other two. 55 of 57 were found, and missed by 0.13 eV on average (10% of the gap), and by up to 0.67. DD-r²SCAN's missed by 0.13, HISS's by 0.18 and r²SCAN's by 0.28. Differences within a host missed by 0.14 eV, which is 90% of their mean size, though those over 0.2 eV had the right sign in 93% of pairs. The only three in oxides (Ga₂O₃ and ZnO) were all about 0.4 eV too shallow (34 to 71% of their depth). HSE06's gaps of GaN and AlN are 8% too narrow, and the other hybrids' 5 to 16% too wide. Oxides' gaps may be further off.", "relaxation_energies": "Missed. 20 were too large by 0.17 eV on average (53% of the measured mean), as an offset and not a factor, and the other hybrids' were larger still. In GaN about 0.07 eV of that comes from how the measured ones are defined. Changes within a host were good to 28%, and those over 0.1 eV had the right sign in 96% of pairs. Ten phonon energies were 37% too low, largely as they leave out the ions beyond the cell.", "light": "Missed. All 16 energies were too low, by 0.45 eV on average (17%; DD-r²SCAN's missed by 12% and HISS's by 11%) and by up to 1.3 in ZnO, though changes over 0.2 eV within a host all had the right sign. Ten widths in GaN were within 11% on average, but their order was unreliable.", "cross_sections": "Missed badly. 30 of 44 got a value. The 16 that release under three times their relaxation energy were off by a median factor of 10, and by up to 10⁵. The other 14 were off by a median factor of about 6,000, and by up to 10¹⁰ or more, nearly all too low, as were all 7 at attractive centres.", "barriers": "Missed. The cross-sections' own had a value for only 11, which missed by 0.02 eV on average, or as much as their size. Of the 16 classical barriers on the curves, 8 were under 0.1 eV, and the rest were 0.12 to 2.3 eV. So a high barrier or a small cross-section here doesn't show that the real capture is slow."}, "known_error": "A random sample, of 69 levels of 25 defects, was repeated in HSE06 in a cell about twice as large, at one k-point. In gaps over 2 eV the levels moved by 0.3% of the gap on average, the relaxation energies by 1.5% of their mean and the barriers by 5% of theirs. In narrower gaps those were 1.3%, 7% and 27%, the last mostly in a few cases. Cross-sections typically moved under twofold, but at worst by over 10⁵ (in Ge). By the later, fuller set of those repeats, about one in nine distances between the minima, and one in seven Huang–Rhys factors, moved by 10% or more. Searching 26 crossings in all coordinates changed their barriers by about 20% of their mean, and lowered 5 by over 0.1 eV. In a small cell, VASP's HSE06 repeated 172 sums of the two relaxation energies to 0.3% of their mean in the wider gaps, and to 0.5% in the narrower. In one more it ended in another electronic state, and was 55% higher. A barrier that rests on an extended curve is rough. Searching 61 defects again, with three times the random moves, found a lower state at 7 of their 183 stable charges (4%).", "definitions": "Q is the mass-weighted distance along the straight line from the higher charge's minimum (x = 0) to the lower's (x = 1). A charge's relaxation energy is its energy at the other's structure above its own minimum. Its phonon energy is from the cell's curvature along Q about that minimum, and its Huang–Rhys factor counts the phonons in its relaxation. A barrier on the curves is the least classical energy at which the two states meet, with the carrier at its band's edge. Tunnelling or a crossing off the line can make a real activation energy far lower, and a repulsive centre's field adds to it. Marcus's is (released − λ)²/4λ, for the mean relaxation energy λ, where the two are within twofold. A capture is inverted if it releases more than the final charge's relaxation energy. Light's energies are vertical ones, between the level and that band's edge. They're given where they lie in the gap and both charges keep the carrier on the defect, and don't show that it glows. A width is at half height, for a Gaussian. It takes one vibration along the line for all those in the cell, and so is narrower than they would give wherever soft and stiff ones both take part. A cross-section is for direct capture by many phonons alone, into one final structure, and is the coefficient over √(3kT/m), with the density-of-states mass. It leaves out capture through excited or hydrogen-like states, other vibrations, Auger capture and light, so a real one can be far larger. The carrier is taken to be in its band, though many oxides trap holes by themselves. A host's atom between the sites, with an empty site beside it, has sometimes just swung aside by about 1 Å, with its bonds whole. A small v is a vacancy.", "notes_with_values_in_HSE06_unless_they_name_another_method": ["Some of these results are doubtful; see the notes after them."], "band_gap_eV": {"HSE06": 6.6, "DD-r²SCAN": 8.05, "HISS": 7.43, "r²SCAN": 5.63}, "level_above_valence_band_eV": {"HSE06": 3.66, "DD-r²SCAN": 4.07, "HISS": 3.98, "r²SCAN": 2.67}, "distance_between_the_minima_u½Å": {"HSE06": 6.68, "DD-r²SCAN": 6.92, "HISS": 7.06, "r²SCAN": 6.24}, "longest_move_of_an_atom_Å": {"HSE06": 0.78, "DD-r²SCAN": 0.86, "HISS": 0.88, "r²SCAN": 0.73}, "part_of_each_relaxation_energy_from_ions_beyond_the_cell_eV": 0.24, "states": [{"charge": -2, "net_spin_μB": 0, "structure_in_HSE06": "One Si lies between the sites, with 2 O at 1.67 to 1.77 Å and 3 N at 1.81 to 2.10 Å. A 4-fold site of Si is empty, 1.78 Å from the Si. A 4-fold site of Si is empty, 1.44 Å from the Si. The two empty sites are 2.94 Å apart. Of the host's other atoms, these have drawn together: N–N from 2.79 to 1.55 Å.", "relaxation_energy_eV": {"HSE06": 2.02, "DD-r²SCAN": 2.19, "HISS": 2.47, "r²SCAN": 1.21}, "phonon_energy_meV": {"HSE06": 54, "DD-r²SCAN": 57, "HISS": 60, "r²SCAN": 48}, "Huang_Rhys_factor": {"HSE06": 35.0, "DD-r²SCAN": 36.0, "HISS": 39.0, "r²SCAN": 22.0}}, {"charge": -3, "net_spin_μB": 1, "structure_in_HSE06": "One Si lies between the sites, with 2 O at 1.66 to 1.67 Å and 2 N at 1.67 to 1.74 Å. A 4-fold site of Si is empty, 1.29 Å from the Si. A 4-fold site of Si is empty, 1.99 Å from the Si. The two empty sites are 2.94 Å apart.", "relaxation_energy_eV": {"HSE06": 3.76, "DD-r²SCAN": 4.27, "HISS": 4.29, "r²SCAN": 3.73}, "phonon_energy_meV": {"HSE06": 22, "DD-r²SCAN": 24, "HISS": 24, "r²SCAN": 23}, "Huang_Rhys_factor": {"HSE06": 160.0, "DD-r²SCAN": 170.0, "HISS": 170.0, "r²SCAN": 150.0}}], "electron_capture": {"reaction": "v_Si(-2) + e⁻ → v_Si(-3)", "centre": "repulsive", "energy_released_eV": {"HSE06": 2.94, "DD-r²SCAN": 3.97, "HISS": 3.45, "r²SCAN": 2.96}, "barrier_rests_on_an_extended_curve_in": "HSE06 and HISS", "barrier_on_the_curves_eV": {"HSE06": 0.09, "DD-r²SCAN": 0.01, "HISS": 0.09, "r²SCAN": 0.06}, "Marcus's_barrier_eV": {"HSE06": 0.0, "DD-r²SCAN": 0.04, "HISS": 0.0}, "absorbed_light_that_frees_the_carrier_eV": {"HSE06": 4.96, "DD-r²SCAN": 6.16, "HISS": 5.93, "r²SCAN": 4.16}, "doubts_on_the_cross_section": "In HSE06, HISS and r²SCAN the curves cross close to the minimum at which the coupling was taken, where a coupling that is linear in the move vanishes, so the cross-section may be off tenfold or more, mostly by being too small. The coupling was taken at a minimum beyond the stretch over which the curves follow one orbital, so it may be another orbital's. A point charge overstates the repulsion of so heavy or weakly screened a carrier.", "direct_multiphonon_cross_section_at_300_K_cm²": {"HSE06": 2.8e-24, "HISS": 2.5e-24, "r²SCAN": 5.8e-24}, "its_range_among_the_hybrids_in_decades": 0.0, "in_HSE06": {"coupling_eV_per_u½Å": 0.012, "coupling_taken_at": "v_Si(-2)", "Sommerfeld_factor_at_300_K": 8.3e-07, "coefficient_at_300_K_cm³_per_s": 4.8e-17, "cross_section_cm²": {"150 K": "under 1e-24", "450 K": 3.8e-23}, "its_activation_energy_near_300_K_eV": 0.18}}, "hole_capture": {"reaction": "v_Si(-3) + h⁺ → v_Si(-2)", "centre": "attractive", "energy_released_eV": {"HSE06": 3.66, "DD-r²SCAN": 4.07, "HISS": 3.98, "r²SCAN": 2.67}, "barrier_on_the_curves_eV": {"HSE06": "not found, as the level stops moving", "DD-r²SCAN": "not found, as the level stops moving", "HISS": "not found, as the level stops moving", "r²SCAN": "not found, as the level stops moving"}, "Marcus's_barrier_eV": {"HSE06": 0.05, "DD-r²SCAN": 0.05, "HISS": 0.03}, "emitted_light_eV": {"HSE06": 1.64, "DD-r²SCAN": 1.88, "HISS": 1.5, "r²SCAN": 1.46}, "no_cross_section": "The curves give none."}, "agreement_between_methods": {"the_level_lies": {"in the gap's upper half": "HSE06, DD-r²SCAN and HISS", "in the gap's lower half": "r²SCAN"}, "the_electron's_capture_is": {"not inverted": "HSE06, DD-r²SCAN, HISS and r²SCAN"}, "the_hole's_capture_is": {"inverted": "HSE06, DD-r²SCAN, HISS and r²SCAN"}, "range_of_λ_among_the_hybrids_as_percent_of_its_mean": 15}, "atoms_in_HSE06": {"orbital_that_takes_the_carrier": "By Löwdin's projections at x = 0.43 and one k-point, which can make like atoms differ, it has 44% on N1 (mostly p) and 36% on N2 (mostly p), and 1% on the half of the atoms that is furthest from the defect.", "bonds_and_near_distances_that_change_most_Å_from_-2_to_-3": ["N1–N2 1.545 → 2.766", "N3–Si1 2.096 → 2.892", "N1–N4 3.708 → 3.005", "N1–N3 2.622 → 3.057", "O2–N3 2.703 → 3.042", "Si2–N2 1.788 → 1.638", "N1–Si1 1.810 → 1.666", "O1–Si1 1.767 → 1.662", "N1–Si3 1.750 → 1.655"], "shortest_distances_between_a_vacancy's_neighbours_Å": ["N–N 1.55 → 2.77 (2.79 in the perfect crystal)", "N–O 2.51 → 2.66 (2.72 in the perfect crystal)", "N–O 2.69 → 2.63 (2.72 in the perfect crystal)", "N–O 2.84 → 2.72 (2.77 in the perfect crystal)", "N–N 2.62 → 3.06 (2.81 in the perfect crystal)", "O–N 2.70 → 3.04 (2.71 in the perfect crystal)"], "columns": "atom | place at x = 0, in Å from the defect's middle | move to x = 1, in Å | moments at x = 0 and 1, in μB | Bader charges likewise", "nearest_atoms": ["Si1 | -0.28 0.34 0.08 | -0.18 -0.43 0.39 | 0.00 0.05 | 3.22 3.27", "N1 | 0.56 -0.49 -1.29 | -0.14 -0.45 0.63 | 0.00 0.61 | -1.52 -1.78", "O1 | -1.28 -0.92 0.83 | -0.20 -0.22 0.45 | 0.00 0.01 | -1.66 -1.68", "N2 | 0.58 0.22 -2.67 | -0.14 0.27 -0.37 | 0.00 0.16 | -1.62 -2.19", "O2 | -1.55 1.08 -0.71 | 0.03 -0.24 0.28 | 0.00 0.01 | -1.68 -1.68", "N3 | 1.00 1.93 -0.38 | 0.30 0.06 -0.11 | 0.00 0.00 | -2.33 -2.31", "N4 | 1.26 -2.21 1.92 | -0.01 -0.05 -0.01 | 0.00 0.03 | -2.32 -2.30", "N5 | 0.40 0.73 1.74 | -0.03 -0.01 0.04 | 0.00 0.00 | -2.36 -2.39", "Si2 | 1.39 1.61 -3.44 | -0.01 0.09 -0.16 | 0.00 0.02 | 3.20 3.22", "Si3 | 1.42 -2.01 -1.36 | 0.00 -0.09 0.07 | 0.00 0.04 | 3.22 3.24"]}, "curves_in_HSE06": {"columns": "x | Q in u½Å | the cell's energy in eV above its own minimum, of v_Si(-2) | of v_Si(-3). Brackets mark a point that the curve leaves out, as one charge's electrons are changing their state there or before it, and a dash one that wasn't obtained.", "points": ["-0.31 | -2.05 | 2.673 | –", "-0.25 | -1.65 | 1.456 | –", "-0.18 | -1.18 | 0.624 | (4.853)", "-0.13 | -0.90 | 0.324 | (4.483)", "0.00 | 0.00 | 0.000 | (3.520)", "0.14 | 0.95 | 0.188 | 2.484", "0.29 | 1.91 | 0.548 | 1.577", "0.43 | 2.86 | 0.916 | 0.920", "0.57 | 3.82 | 1.222 | 0.481", "0.71 | 4.77 | 1.451 | 0.204", "0.86 | 5.72 | 1.620 | 0.050", "1.00 | 6.68 | 1.775 | 0.000", "1.24 | 8.27 | 2.120 | 0.145", "1.48 | 9.88 | 2.711 | 0.633", "1.69 | 11.30 | 3.513 | 1.430", "1.91 | 12.72 | (4.602) | 2.618"]}, "host_crystal": {"primitive_cell_Å": ["0.0000 0.0000 4.8559", "4.4423 2.7505 0.0000", "-4.4423 2.7505 0.0000"], "supercell_matrix": [[-2, 2, 1], [-2, -2, -1], [0, -2, 1]], "nearest_image_Å": 13.5, "means_over_directions_in_r²SCAN": {"optical_permittivity": 3.21, "static_permittivity": 5.98, "mean_longitudinal_optical_phonon_meV": 130}, "masses_of_one_band_and_valley_in_HSE06": {"electron": {"density_of_states": 0.46, "harmonic_mean": 0.46}, "hole": {"density_of_states": 2.3, "harmonic_mean": 2.3}}}, "notes_on_the_results": {"notes_with_values_in_HSE06_unless_they_name_another_method": ["This v_Si(-2) lies 0.15 eV above the lowest that was found at that charge, and so is metastable. The level between the two charges' lowest states is at 3.81 eV from the valence band's edge.", "At the other charge's structure v_Si(-2) has a lower electronic state than the one whose values are given: by 0.66 eV in HSE06 (net spin 2 μB), 1.15 eV in DD-r²SCAN (net spin 2 μB), 1.11 eV in HISS (net spin 0 μB) and 0.43 eV in r²SCAN (net spin 2 μB).", "In HSE06, DD-r²SCAN, HISS and r²SCAN the level stops moving along the line before it reaches the valence band. An excited state, which an extended curve may follow, or other motions could still take it there, so this doesn't show that holes are captured slowly.", "In HSE06 and HISS the curves leave out one or more points at or between the minima, from where the energy or slope breaks from their trend, so barriers beyond that are less sure.", "In HSE06, DD-r²SCAN, HISS and r²SCAN an atom moves by over 0.6 Å, so one straight vibration describes the change only roughly."]}, "run_times": ["HSE06 relaxation and search for lower electronic states in our DFT code, 4 runs (159 atoms): 16 to 26 s each on one H100.", "HSE06 in our DFT code: both charges' relaxations, the points of both curves, and the searches for lower electronic states (159 atoms): 195 s on one H100.", "HSE06 relaxation of the perfect supercell, and band edges in the primitive cell, in our DFT code (160 atoms): 15 s on one H200.", "HSE06 electron–phonon couplings with the band edges in our DFT code (159 atoms): 53 s on one H100.", "DD-r²SCAN in our DFT code: both charges' relaxations, the points of both curves, and the searches for lower electronic states (159 atoms): 300 s on one H100.", "DD-r²SCAN relaxation of the perfect supercell, and band edges in the primitive cell, in our DFT code (160 atoms): 26 s on one H200.", "HISS in our DFT code: both charges' relaxations, the points of both curves, and the searches for lower electronic states (159 atoms): 388 s on one H100.", "HISS relaxation of the perfect supercell, and band edges in the primitive cell, in our DFT code (160 atoms): 36 s on one H200.", "r²SCAN in our DFT code: both charges' relaxations, the points of both curves, and the searches for lower electronic states (159 atoms): 730 s on 32 vCPUs (AMD EPYC 9755).", "r²SCAN relaxation of the perfect supercell, and band edges in the primitive cell, in our DFT code (160 atoms): 18 s on 32 vCPUs (AMD EPYC)."]}